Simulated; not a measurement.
{"formula": "MgMnIr2", "space_group": "P4/mmm", "property": "altermagnetism and spin splitting", "method": {"name": "r²SCAN", "program": "dft", "known_error": "Its classing of a given order agreed with a second analysis for all 137 antiferromagnets in our tests, so it is as sure as the calculated order and structure."}, "notes": ["In the calculated order, spins are opposed in half of the Mn–Mn pairs at 3.04 Å and in half at 4.30 Å. The real crystal's pattern can be another.", "The values leave out spin–orbit coupling.", "The remaining notes are on the crystal's structure and ground state.", "r²SCAN can give a metal moments that are too large, or that the real one lacks, and can choose the wrong order."], "values": {"is_altermagnet": false, "largest_spin_moment_within_a_sphere_μB": 3.57}, "structure": {"cell": {"a": 4.303, "c": 3.044}, "sites": [["Mg", "1a", 0, 0, 0], ["Mn", "1c", 0.5, 0.5, 0], ["Ir", "2e", 0, 0.5, 0.5]], "relaxed_in": "r²SCAN", "starting_structure": "a calculated one from the Open Quantum Materials Database"}, "ground_state": {"method": "r²SCAN", "program": "dft", "energy_above_hull_meV_per_atom": 42, "magnetic_order": "antiferromagnetic"}, "notes_on_the_results": {"notes": ["It isn't an altermagnet, since a translation takes one spin's atoms to the other's, which makes the two spins' bands the same at every k-point. None of the orders that were searched is one."]}}